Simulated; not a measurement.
{"formula": "CaSnF6", "space_group": "Fm-3m", "property": "Seebeck coefficient against doping and temperature", "of": {"carriers": "holes"}, "method": {"name": "Boltzmann equation at a constant relaxation time, on r²SCAN's bands with spin–orbit coupling", "program": "The DFT code and BoltzTraP2 26.3.1"}, "notes": ["BoltzTraP2 interpolated the bands from 30 k-points that symmetry leaves distinct, and misses further points near the edges by about 1 meV.", "Each mass is that of one parabolic band with as many holes and the same conductivity or Seebeck coefficient.", "While one sign of carrier conducts, the coefficient depends on how the relaxation time changes with energy, and not on its length. The second set of values has scattering in proportion to the density of states, which in doped crystals missed measurements by more, nearly always falling short, and sometimes had the wrong sign.", "Doping only moves the Fermi level in the static crystal's bands, which is crude at 10²¹ per cm³. Phonon drag and polarons are left out, and whether the crystal can be so doped or so heated isn't calculated.", "The remaining notes are on the crystal's structure and ground state.", "The gap of a halide in r²SCAN is typically 25 to 35% too narrow, by our tests."], "caution": "Some of these results are doubtful; see the notes after them.", "structure": {"cell": {"a": 8.427}, "sites": [["Ca", "4a", 0, 0, 0], ["Sn", "4b", 0.5, 0.5, 0.5], ["F", "24e", 0.2664, 0, 0]], "relaxed_in": "r²SCAN", "starting_structure": "a calculated one from the Materials Project"}, "values": {"net_doping_per_cm3": [1e+18, 1e+19, 1e+20, 1e+21], "seebeck_coefficient_microvolt_per_K": {"300 K": [833, 634, 436, 237], "600 K": [878, 680, 482, 282], "900 K": [904, 706, 508, 309]}, "seebeck_coefficient_with_scattering_by_density_of_states_microvolt_per_K": {"300 K": [812, 614, 416, 221], "600 K": [872, 673, 475, 277], "900 K": [909, 711, 513, 315]}, "conductivity_over_relaxation_time_1e18_per_ohm_m_s": {"300 K": [0.0048, 0.048, 0.48, 4.7], "600 K": [0.0038, 0.038, 0.38, 3.7], "900 K": [0.0031, 0.031, 0.31, 3.0]}, "fermi_level_below_the_valence_band_top_eV": {"300 K": [-0.19, -0.13, -0.07, -0.01], "600 K": [-0.43, -0.31, -0.19, -0.07], "900 K": [-0.69, -0.51, -0.33, -0.15]}, "conductivity_mass_in_electron_masses": {"300 K": [5.9, 5.9, 5.9, 5.9], "600 K": [7.4, 7.4, 7.4, 7.6], "900 K": [9.1, 9.1, 9.1, 9.3]}, "seebeck_mass_in_electron_masses": {"300 K": [14, 14, 14, 13], "600 K": [9.8, 9.8, 9.8, 9.5], "900 K": [8.0, 8.0, 8.0, 7.8]}, "highest_power_factor_over_relaxation_time_1e10_W_per_m_K2_s": {"300 K": 27, "600 K": 30, "900 K": 29}, "doping_at_that_power_factor_per_cm3": {"300 K": 1e+21, "600 K": 1e+21, "900 K": 1e+21}, "seebeck_coefficient_at_that_power_factor_microvolt_per_K": {"300 K": 237, "600 K": 282, "900 K": 309}, "gap_of_these_bands_eV": 6.66}, "ground_state": {"method": "r²SCAN", "program": "dft", "energy_above_hull_meV_per_atom": 0, "magnetic_order": "none"}, "notes_on_the_results": {"notes": ["The holes are so heavy that they may hop rather than move in bands, which the calculation assumes.", "The bands have a gap of 6.66 eV, against a gap of 6.67 eV without spin–orbit coupling.", "Within 0.3 eV of their top, the valence bands have maxima at Γ (one valley, shared by 2 bands) and at Γ (one valley, 0.03 eV lower).", "The highest power factor is sought among the dopings of 10¹⁷ to 10²¹ per cm³ that give the coefficient the carriers' own sign, and leave the Fermi level within 0.5 eV of the gap. At 300, 600 and 900 K it is still rising at one of those limits."], "on_the_method": {"known_error": "In our only tests with gaps over 1 eV in r²SCAN, on three oxides and TiCoSb, whose gaps reach 2.2 eV, it fell short of all 14 measured coefficients, typically by a third."}}, "run_times": {"this_property": ["r²SCAN+SOC single point with band energies (8 atoms, 4×4×4 k-mesh, bands at 20 k-points): 12 s on 4 vCPUs (AMD EPYC).", "r²SCAN+SOC single point with band energies (8 atoms, 4×4×4 k-mesh, bands at 38 k-points): 8 s on 16 vCPUs (AMD EPYC).", "BoltzTraP2, band interpolation and Boltzmann transport (8 atoms, 14 bands, 30 irreducible k-points): 8 s on 4 vCPUs (Intel Xeon).", "BoltzTraP2, band interpolation and search for valleys (8 atoms, 14 bands, 30 irreducible k-points): 3 s on 4 vCPUs (Intel Xeon).", "Together these used 3.7 vCPU-minutes."]}}